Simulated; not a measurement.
{"formula": "NiCuIn4", "space_group": "I4/mcm", "property": "Bader charges", "method": {"name": "r²SCAN, with Bader's analysis of the density", "program": "our DFT code", "known_error": "In our tests on over 100 crystals, our DFT code's and VASP's mean charges of an element differed by 0.01 e in the median, and by about 0.3 e at most, in perchlorates, where our DFT code's match a calculation with all the electrons."}, "notes": ["A Bader charge is not an oxidation state: in a salt it's usually smaller, and in an alloy it also counts how the atoms share the space.", "Our own script averages the atoms' charges, and gives any maximum of the density on a bond between two like atoms of a non-metal or metalloid to those atoms.", "Electrons between the atoms, as in an electride, count as an atom's unless the density has a maximum there."], "structure": {"cell": {"a": 6.304, "c": 11.664}, "sites": [["Ni", "4a", 0, 0, 0.25], ["Cu", "4c", 0, 0, 0], ["In", "16l", 0.1824, 0.6824, 0.1306]], "relaxed_in": "r²SCAN", "starting_structure": "a calculated one from the Alexandria database"}, "values": {"mean_charges_e": {"Ni": -0.5, "Cu": -0.24, "In": 0.18}, "mean_basin_volumes_Å3": {"Ni": 14.7, "Cu": 15.1, "In": 21.5}}, "ground_state": {"method": "r²SCAN", "program": "our DFT code", "energy_above_hull_meV_per_atom": 63, "magnetic_order": "none"}, "run_times": {"this_property": ["Our DFT code, r²SCAN single point with Bader charges (12 atoms, 432 k-points): 56 s on 4 vCPUs (Intel Xeon)."]}}